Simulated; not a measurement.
{"series": "Capture at the levels of W_Si in 3C-SiC", "what_changes": "the charge", "about": "These values are gathered from the members' own records, and the series may have further members that aren't given here. A pair of members is compared in the methods that have both. The methods disagree on it if two put it in opposite orders, each by more than any stated margin, and it's otherwise too close to tell if one is within that margin. Signs are counted likewise. A percentage is null where the mean size is within the margin. Agreement between methods doesn't show that they're right.", "quantities": [{"quantity": "the level above the valence band, in eV", "methods_and_checks": ["DFT, in supercells of 120 to 224 sites, with the screened hybrid HSE06, r²SCAN with 1/ε∞ of exact exchange (DD-r²SCAN), the middle-range hybrid HISS and plain r²SCAN. Each has its own band edges and its own curves, along the line between the two charges' minima. A small v is a vacancy. HSE06's levels passed their lab check, missing 55 measured ones, mostly in Si, Ge and GaN, by 0.13 eV on average (10% of the gap), while HISS's and r²SCAN's failed it. HSE06's differences within a host missed by 0.14 eV, nearly their own mean size, its only three in oxides were about 0.4 eV too shallow, and no gate oxide or silicon nitride was checked."], "members": [{"member": "(+2/+1)", "HSE06": 1.1, "DD-r²SCAN": 1.21, "HISS": 1.24, "r²SCAN": 0.82}, {"member": "(+1/0)", "DD-r²SCAN": 1.82, "HISS": 1.97, "r²SCAN": 1.38}]}, {"quantity": "the mean of the two charges' relaxation energies, in eV", "methods_and_checks": ["DFT, in supercells of 120 to 224 sites, with the screened hybrid HSE06, r²SCAN with 1/ε∞ of exact exchange (DD-r²SCAN), the middle-range hybrid HISS and plain r²SCAN. Each has its own band edges and its own curves, along the line between the two charges' minima. A small v is a vacancy. These missed their lab check: 20 in HSE06, mostly in GaN, were too large by 0.17 eV on average (53% of their mean), as an offset and not a factor, though changes within a host were good to 28%."], "members": [{"member": "(+2/+1)", "HISS": 0.37, "r²SCAN": 0.3}, {"member": "(+1/0)", "HSE06": 0.31, "DD-r²SCAN": 0.32, "HISS": 0.35, "r²SCAN": 0.28}]}, {"quantity": "the classical barrier to capturing an electron, in eV, where the level is in the gap and the curves give one under 2.5", "methods_and_checks": ["DFT, in supercells of 120 to 224 sites, with the screened hybrid HSE06, r²SCAN with 1/ε∞ of exact exchange (DD-r²SCAN), the middle-range hybrid HISS and plain r²SCAN. Each has its own band edges and its own curves, along the line between the two charges' minima. A small v is a vacancy. These missed their lab check: half of 16 in HSE06 were 0.12 to 2.3 eV where the measured activation energy is under 0.09, so a high one doesn't show that the real capture is slow."], "members": [{"member": "(+2/+1)", "note": "HSE06's, DD-r²SCAN's, HISS's and r²SCAN's rest on an extended curve."}, {"member": "(+1/0)", "note": "r²SCAN's rests on an extended curve.", "HSE06": 0.02, "r²SCAN": 0.0}]}, {"quantity": "the classical barrier to capturing a hole, in eV, where the level is in the gap and the curves give one under 2.5", "methods_and_checks": ["DFT, in supercells of 120 to 224 sites, with the screened hybrid HSE06, r²SCAN with 1/ε∞ of exact exchange (DD-r²SCAN), the middle-range hybrid HISS and plain r²SCAN. Each has its own band edges and its own curves, along the line between the two charges' minima. A small v is a vacancy. These missed their lab check: half of 16 in HSE06 were 0.12 to 2.3 eV where the measured activation energy is under 0.09, so a high one doesn't show that the real capture is slow."], "members": [{"member": "(+2/+1)"}, {"member": "(+1/0)", "note": "HSE06's and r²SCAN's rest on an extended curve."}]}]}